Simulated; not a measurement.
{"formula": "Ba3CeNi2O8", "space_group": "P-3m1", "property": "relaxed structure and formation energy", "method": {"name": "r²SCAN+U (U = 1 eV on Ce and 2.4 eV on Ni)", "program": "dft", "known_error": "On oxides and halides of Ce and uranium in our tests, it missed measured formation enthalpies by 0.04 eV per atom on average."}, "notes": ["A learned potential took the relaxation's first steps, and DFT finished it. No distortion of lower symmetry was looked for, except any that an order of spins or orbitals brings, so the crystal may be unstable against one.", "The hull is built from a list of measured and predicted phases of these elements, in the same method. Most of those were relaxed by a learned potential and then loosely by DFT, which in a few left the potential's cell as it was.", "The energies of the metals with a U, and of O₂, F₂ and Cl₂, each have a shift that is fitted to measured formation enthalpies.", "A label such as Ba1 counts that element's sites, in the structure's order.", "The formation energy is relative to bcc Ba, Ce's fitted energy, Ni's fitted energy and O₂'s fitted energy.", "Our list of phases has no other structure of this formula, so none was compared.", "In our tests on oxides, the gap in r²SCAN with a U missed measured ones by 0.5 eV on average, and was about as often too wide as too narrow.", "r²SCAN+U can choose the wrong magnetic order, or give one to a crystal that really has none."], "caution": "Some of these results are doubtful; see the notes after them.", "values": {"formation_energy_eV_per_atom": -2.388, "energy_above_hull_meV_per_atom": 113, "band_gap_eV": 1.66, "gap_is_direct": false, "least_direct_gap_eV": 1.84, "density_g_per_cm3": 5.72, "volume_Å3_per_atom": 16.54, "magnetic_order": "antiferromagnetic", "kind_of_order_is_decided_in_this_method": true, "net_moment_μB_per_formula_unit": 0.0, "dimensions_of_bonding": 3, "is_polar": false, "nearest_neighbours_Å": {"Ni–O": 1.74, "Ce–O": 2.22, "Ba–O": 2.42}, "neighbours": {"Ba1": "12 O (6 at 2.99 and 6 at 3.44 Å) [distorted BaO₁₂ icosahedron]", "Ba2": "10 O (1 at 2.42, 6 at 2.98 and 3 at 3.06 Å)", "Ce": "6 O at 2.22 Å [CeO₆ octahedron, angles 87 to 93°]", "Ni": "4 O (1 at 1.74 and 3 at 1.88 Å) [NiO₄ tetrahedron, angles 102 to 116°]", "O1": "1 Ni at 1.74 Å and 4 Ba (1 at 2.42 and 3 at 3.44 Å)", "O2": "1 Ni at 1.88 Å, 1 Ce at 2.22 Å and 4 Ba (2 at 2.98, 1 at 2.99 and 1 at 3.06 Å)"}, "shortest_distances_of_other_pairs_Å": {"Ba–Ni": 3.39, "Ba–Ce": 3.64}, "lowest_mixture_of_other_formulas": [{"formula": "Ba2CeO4", "space_group": "Pbam", "share_of_atoms": 0.5, "formation_energy_eV_per_atom": -3.311, "structure_is_by_analogy": true}, {"formula": "BaNiO3", "space_group": "P6_3/mmc", "share_of_atoms": 0.357, "formation_energy_eV_per_atom": -1.875, "structure_is_from": "the Materials Project"}, {"formula": "NiO", "space_group": "Fm-3m", "share_of_atoms": 0.143, "formation_energy_eV_per_atom": -1.234, "structure_is_from": "the Materials Project"}], "energy_above_that_mixture_meV_per_atom": 113}, "structure": {"cell": {"a": 5.954, "c": 7.544}, "sites": [["Ba", "1a", 0, 0, 0], ["Ba", "2d", "1/3", "2/3", 0.3409], ["Ce", "1b", 0, 0, 0.5], ["Ni", "2d", "1/3", "2/3", 0.7901], ["O", "2d", "1/3", "2/3", 0.0208], ["O", "6i", 0.1703, 0.8297, 0.6798]], "relaxed_in": "r²SCAN+U (U = 1 eV on Ce and 2.4 eV on Ni)", "before_relaxation": {"source": "a calculated one from the Alexandria database", "space_group": "P-3m1", "cell": {"a": 6.01, "c": 7.616}, "sites": [["Ba", "1a", 0, 0, 0], ["Ba", "2d", "1/3", "2/3", 0.3414], ["Ce", "1b", 0, 0, 0.5], ["Ni", "2d", "1/3", "2/3", 0.7883], ["O", "2d", "1/3", "2/3", 0.0177], ["O", "6i", 0.17, 0.83, 0.6784]]}}, "notes_on_the_results": {"notes": ["Through its 12 O, Ba1 shares faces with 6 Ba and 2 Ce, edges with 6 Ba and 6 Ni, and corners with 6 Ba. Through its 10 O, Ba2 shares faces with 6 Ba, 3 Ce and 1 Ni, edges with 3 Ni, and corners with 9 Ba and 1 Ni. Through its 6 O, Ce shares faces with 8 Ba, and corners with 6 Ni. Through its 4 O, Ni shares a face with 1 Ba, edges with 6 Ba, and corners with 1 Ba and 3 Ce.", "Occupations of the f and d shells' natural orbitals, out of 1 for each spin, with U = 1 eV on Ce and 2.4 eV on Ni: Ce, 0.11 × 2, 0.10, 0.05 × 3, 0.00 in both spins; Ni, majority 1.00 × 2, 0.99 × 3 and minority 0.99 × 2, 0.44, 0.32 × 2.", "The electrons with a U may settle in several states, and this is the lowest that a search found in this cell.", "The band gap is indirect, from H to Γ. The least direct gap lies at Γ."]}, "run_times": {"relaxation_and_ground_state": ["The learned potential PET-OMat, first guess at the structure, which DFT may not use (14 atoms): 12 s on 4 vCPUs (AMD EPYC).", "r²SCAN+U single point, 10 runs: from 19 s (14 atoms, 48 k-points, light settings) to 72 s (28 atoms, 32 k-points, spin-polarised, light settings) on 4 vCPUs (Intel Xeon), summing to 6.2 min.", "r²SCAN+U single point, 6 runs (spin-polarised): from 20 s (28 atoms, 24 k-points, light settings) to 36 s (14 atoms, 240 k-points) on 16 vCPUs (Intel Xeon), summing to 2.5 min.", "r²SCAN+U search for the lowest filling of the orbitals, 2 runs (14 atoms, 18 k-points, spin-polarised, light settings): 25 to 26 s each on 4 vCPUs (Intel Xeon).", "r²SCAN+U relaxation (14 atoms, 48 k-points, spin-polarised, 7 steps): 46 s on 16 vCPUs (Intel Xeon).", "r²SCAN+U single point with band energies, 2 runs (14 atoms, 240 k-points, spin-polarised): 30 s (bands at 7 k-points) and 41 s (bands at 39 k-points) on 16 vCPUs (Intel Xeon).", "Together these used 1.7 vCPU-hours."]}}